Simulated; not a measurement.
{"material": "amorphous SiO₂/largely crystalline HfO₂ with an oxide layer of 75% Ra and 25% Y", "family": "dipole layers between amorphous silica and largely crystalline hafnia", "design": {"dopant": "Ra", "codopant": "Y", "share": 25}, "added_cations_1e14_per_cm2": {"Ra": 5.44, "Y": 1.81}, "method": "Learned potentials made this structure. NEP89 quenched the two films, and PET-MAD relaxed them, and then, with every mass set to 25 u, melted the middle of the stack at 5000 K, held it at 3200 K for 4.5 ps, cooled it to 1400 K in 9 ps and then to 100 K, and relaxed it. r²SCAN at 500 eV (PAW, Γ point, dipole correction) then relaxed it for up to 12 steps, towards 0.12 eV/Å. Atoms tagged 0 stayed where the potentials put them, and those tagged 2 moved as one body. The undoped stacks' and crystalline oxides' values were calculated beforehand in the DFT code, with the same PAW files. A threshold shift is the vacuum step of a blank, which is the same stack with a layer of HfO₂, less this stack's.", "check_against_measurements": "This method missed its check: for six elements, differences between mean shifts were 0.32 V off, where 0.25 was allowed and predicting no change gives 0.44. That supports a large change's direction, and not its size. The other quantities are unchecked. No measured shift was compared for Ra. Measured with Y alone, in other stacks: −0.14 V for 0.1 nm of its oxide, and −0.22 V for 0.7 nm (Zheng et al., IEEE Transactions on Electron Devices, 2022).", "limits": "There is no silicon channel, gate metal or fixed charge, and the layer was put at the interface by hand. The potentials have no explicit long-range electrostatics. PET-MAD's energies favour large dipoles more than r²SCAN's do, so it probably exaggerates differences between layers. The slab's free faces can set its gap. The melt's height is fixed by an assumed volume for each oxide, which the added thickness mostly repeats.", "note": "This is one small glass. Its step scatters from glass to glass by 0.6 to 1.2 V, depending on the layer, so only the mean of many is a prediction. A state's shares are as the DFT code divides it among the atoms, and another division would give other shares.", "zero_of_the_shifts": "The blank only adds HfO₂ to HfO₂, which should shift nothing, yet its vacuum step lies 0.26 ± 0.05 V from that of the stack with no layer, for an unknown cause. So the zero of these shifts is unsure by about that much, and those from the blank were mostly more negative than the measured ones.", "threshold_shift_of_all_cells_V": {"mean": -0.952, "standard_error": 0.089, "cells": 128, "mean_from_the_stack_with_no_layer": -0.687}, "r2SCAN": {"vacuum_step_hafnia_less_silica_eV": -1.746, "slab_gap_eV": 3.053, "highest_filled_state_shares": {"Si": 0.05, "O": 0.93, "Hf": 0.0, "Ra": 0.02, "Y": 0.0}, "lowest_empty_state_shares": {"Si": 0.0, "O": 0.43, "Hf": 0.56, "Ra": 0.0, "Y": 0.0}, "threshold_shift_V": 0.129, "largest_force_left_eV_per_angstrom": 0.443, "dopants": {"Ra": {"effective_coordination_number": 5.8, "oxygen_bond_angstrom": 2.771, "share_of_its_oxygens_on_Si": 0.44, "share_of_its_oxygens_on_Hf": 0.62}, "Y": {"effective_coordination_number": 4.87, "oxygen_bond_angstrom": 2.245, "share_of_its_oxygens_on_Si": 0.7, "share_of_its_oxygens_on_Hf": 0.4}}, "Si_O_Si_bridges": 42, "oxygens_on_one_Si": 12, "O_O_bonds": 0}, "structure_from_the_learned_potentials": {"cell_angstrom": [10.5, 10.5, 30.0], "elements": "Si O Si O O O O O O Si O O O O Si Si O Si O Si O O O O Si O Si Si O O Si O O Si Si Si O O O Si O Si O O O Si Si Si Si O O O O O O O O O O O Si Si O O Si O O Si O O O O Hf O O O O O O O O O O O Hf Hf Hf O Hf O O O O O Hf Hf O O Hf O Hf O O O Hf O O O O Hf Hf O O Hf O O O O Hf Hf O O Hf Hf O O Hf O O Hf O O O Hf Hf O O O Hf O Hf O Hf O Ra Y Y Ra O Ra O O O Ra O O O Ra Ra O O", "tags": "11101010110010101110000110000110000010011010110111100110111000100001110011112122211211121222111221212222121122212221211121121112211112211221222211111111111111111", "positions_angstrom": [[6.218, 9.753, 10.977], [4.41, 4.21, 14.313], [1.07, 0.938, 14.247], [9.895, 1.526, 6.342], [5.997, 2.861, 12.585], [2.95, 8.216, 5.619], [6.365, 9.176, 12.484], [3.954, 6.67, 9.044], [9.733, 0.788, 18.763], [2.468, 2.569, 12.216], [7.539, 0.433, 5.573], [5.524, 9.154, 5.544], [2.011, 10.132, 14.424], [8.316, 4.594, 7.985], [9.679, 1.583, 11.959], [4.426, 3.384, 8.867], [1.251, 7.405, 12.147], [7.162, 4.797, 9.075], [1.85, 2.296, 10.749], [0.412, 2.685, 6.884], [1.203, 8.597, 7.531], [1.874, 0.763, 8.509], [1.94, 2.366, 6.468], [7.197, 6.344, 9.654], [7.68, 5.744, 11.146], [10.326, 4.081, 6.32], [7.068, 9.426, 6.015], [8.041, 10.284, 8.614], [0.317, 2.795, 8.513], [5.255, 8.697, 10.242], [3.302, 5.096, 13.531], [9.375, 7.399, 7.565], [2.1, 6.208, 7.114], [9.219, 7.242, 5.947], [4.06, 9.236, 6.274], [2.875, 1.327, 7.319], [8.273, 1.006, 12.382], [3.12, 4.274, 8.539], [8.546, 5.795, 5.622], [5.721, 3.213, 14.147], [0.164, 0.588, 12.929], [1.636, 7.568, 6.341], [7.096, 3.911, 14.57], [5.764, 4.244, 8.514], [7.518, 4.183, 10.566], [5.114, 2.06, 11.533], [8.265, 1.59, 6.45], [4.063, 8.256, 9.28], [1.475, 7.56, 10.551], [4.569, 3.072, 10.419], [7.634, 9.838, 10.123], [0.289, 7.352, 5.414], [3.415, 0.221, 6.275], [3.779, 1.631, 12.349], [2.684, 8.567, 10.125], [9.588, 9.929, 8.278], [9.203, 6.083, 11.514], [5.674, 0.749, 10.833], [10.178, 1.083, 10.422], [7.849, 1.303, 8.029], [10.303, 8.498, 8.328], [2.657, 5.803, 8.588], [1.601, 6.099, 9.809], [7.112, 9.356, 7.647], [8.732, 4.411, 6.441], [4.313, 8.902, 7.825], [8.168, 8.371, 5.413], [0.923, 1.689, 9.546], [10.061, 3.113, 12.289], [0.107, 8.192, 9.894], [4.19, 2.051, 7.965], [7.878, 3.098, 5.948], [2.703, 10.38, 20.152], [8.866, 4.129, 16.764], [4.65, 7.423, 20.352], [6.378, 4.956, 18.438], [0.997, 4.271, 24.586], [8.172, 6.7, 16.99], [4.499, 4.271, 24.586], [0.998, 9.52, 24.586], [9.75, 1.862, 22.577], [0.99, 5.936, 21.013], [0.831, 8.067, 16.219], [7.999, 9.519, 24.586], [8.334, 4.916, 18.578], [5.596, 7.498, 13.473], [2.78, 6.632, 20.324], [4.5, 9.52, 24.586], [6.002, 8.77, 20.819], [6.249, 9.837, 22.766], [6.247, 1.864, 22.577], [9.75, 9.836, 22.766], [1.798, 8.493, 20.213], [8.248, 5.709, 20.764], [9.733, 1.891, 20.337], [2.748, 8.369, 24.157], [4.495, 7.079, 24.524], [4.541, 10.339, 21.006], [9.75, 3.12, 24.159], [8.968, 9.022, 14.676], [4.499, 5.704, 23.056], [8.001, 4.27, 24.587], [8.001, 7.078, 24.527], [4.5, 1.83, 24.533], [9.677, 6.984, 20.416], [2.748, 4.589, 22.768], [8.082, 0.622, 20.854], [3.909, 6.482, 12.957], [9.75, 4.584, 22.764], [6.249, 3.119, 24.16], [9.75, 8.369, 24.158], [9.927, 8.505, 18.683], [0.999, 7.078, 24.53], [4.5, 0.458, 23.061], [2.743, 7.115, 22.573], [3.553, 4.7, 20.31], [1.0, 1.829, 24.532], [10.084, 5.917, 18.774], [8.076, 5.416, 15.352], [1.39, 8.327, 18.125], [2.751, 1.867, 22.578], [6.268, 9.537, 19.049], [8.354, 9.863, 19.107], [2.749, 3.121, 24.161], [3.277, 1.852, 19.616], [2.581, 9.921, 18.188], [2.397, 3.136, 20.766], [6.25, 4.587, 22.768], [6.25, 7.113, 22.574], [9.234, 8.298, 16.397], [8.044, 8.378, 20.542], [1.094, 0.768, 20.965], [8.058, 9.711, 17.114], [8.0, 0.454, 23.059], [0.998, 5.706, 23.057], [2.554, 6.732, 18.326], [6.51, 6.731, 14.998], [7.999, 1.828, 24.528], [1.0, 0.457, 23.06], [0.729, 3.261, 19.862], [8.001, 5.704, 23.057], [9.752, 7.112, 22.575], [6.249, 8.37, 24.156], [2.75, 9.841, 22.769], [4.012, 0.228, 15.98], [2.159, 7.895, 14.257], [0.215, 5.111, 12.657], [5.914, 2.808, 19.984], [9.68, 5.872, 14.405], [8.242, 1.176, 15.128], [2.026, 5.551, 14.426], [6.718, 6.294, 12.302], [2.63, 4.214, 12.292], [0.952, 3.908, 16.964], [8.436, 3.18, 19.542], [1.855, 2.29, 13.697], [4.218, 8.372, 14.804], [5.418, 7.063, 17.502], [9.166, 8.778, 12.23], [5.562, 1.904, 15.043], [0.38, 1.46, 15.593]]}, "structure_after_r2SCAN": {"cell_angstrom": [10.5, 10.5, 30.0], "elements": "Si O Si O O O O O O Si O O O O Si Si O Si O Si O O O O Si O Si Si O O Si O O Si Si Si O O O Si O Si O O O Si Si Si Si O O O O O O O O O O O Si Si O O Si O O Si O O O O Hf O O O O O O O O O O O Hf Hf Hf O Hf O O O O O Hf Hf O O Hf O Hf O O O Hf O O O O Hf Hf O O Hf O O O O Hf Hf O O Hf Hf O O Hf O O Hf O O O Hf Hf O O O Hf O Hf O Hf O Ra Y Y Ra O Ra O O O Ra O O O Ra Ra O O", "tags": "11101010110010101110000110000110000010011010110111100110111000100001110011112122211211121222111221212222121122212221211121121112211112211221222211111111111111111", "positions_angstrom": [[6.212, 9.813, 10.991], [4.406, 4.225, 14.348], [0.946, 0.818, 14.022], [9.895, 1.526, 6.342], [6.051, 3.017, 12.637], [2.95, 8.216, 5.619], [6.416, 9.214, 12.486], [3.954, 6.67, 9.044], [10.08, 1.923, 18.552], [2.488, 2.599, 12.181], [7.539, 0.433, 5.573], [5.524, 9.154, 5.544], [1.857, 10.023, 13.785], [8.316, 4.594, 7.985], [9.514, 1.7, 11.782], [4.426, 3.384, 8.867], [1.23, 7.322, 12.126], [7.158, 4.809, 9.072], [1.932, 2.286, 10.702], [0.412, 2.685, 6.884], [1.203, 8.597, 7.531], [1.874, 0.763, 8.509], [1.94, 2.366, 6.468], [7.188, 6.356, 9.631], [7.627, 5.761, 11.145], [10.326, 4.081, 6.32], [7.068, 9.426, 6.015], [8.041, 10.284, 8.614], [0.317, 2.795, 8.513], [5.224, 8.758, 10.264], [3.289, 5.109, 13.572], [9.375, 7.399, 7.565], [2.1, 6.208, 7.114], [9.219, 7.242, 5.947], [4.06, 9.236, 6.274], [2.875, 1.327, 7.319], [8.049, 1.198, 12.029], [3.12, 4.274, 8.539], [8.546, 5.795, 5.622], [5.814, 3.375, 14.213], [-0.264, 0.745, 12.978], [1.636, 7.568, 6.341], [7.12, 4.134, 14.732], [5.764, 4.244, 8.514], [7.506, 4.201, 10.558], [5.19, 2.164, 11.592], [8.265, 1.59, 6.45], [4.062, 8.262, 9.291], [1.461, 7.528, 10.545], [4.598, 3.104, 10.431], [7.602, 9.851, 10.104], [0.289, 7.352, 5.414], [3.415, 0.221, 6.275], [3.854, 1.775, 12.457], [2.667, 8.541, 10.124], [9.588, 9.929, 8.278], [9.124, 6.129, 11.576], [5.604, 0.788, 10.898], [10.223, 1.055, 10.396], [7.849, 1.303, 8.029], [10.303, 8.498, 8.328], [2.657, 5.803, 8.588], [1.584, 6.079, 9.784], [7.112, 9.356, 7.647], [8.732, 4.411, 6.441], [4.313, 8.902, 7.825], [8.168, 8.371, 5.413], [0.948, 1.696, 9.539], [10.02, 3.194, 12.052], [0.099, 8.173, 9.886], [4.19, 2.051, 7.965], [7.878, 3.098, 5.948], [3.234, 11.297, 20.039], [8.952, 4.547, 17.083], [5.233, 8.475, 20.213], [6.762, 5.8, 18.554], [1.57, 5.195, 24.496], [8.462, 7.159, 16.915], [5.072, 5.196, 24.497], [1.571, 10.444, 24.497], [10.323, 2.786, 22.487], [1.568, 6.861, 20.901], [1.331, 8.529, 16.247], [8.572, 10.443, 24.496], [8.678, 5.779, 18.756], [5.618, 7.552, 13.467], [3.408, 7.554, 20.238], [5.073, 10.444, 24.497], [6.592, 9.793, 20.694], [6.822, 10.761, 22.677], [6.82, 2.788, 22.488], [10.323, 10.761, 22.676], [2.368, 9.397, 20.121], [8.804, 6.715, 20.778], [10.239, 2.839, 20.315], [3.321, 9.294, 24.068], [5.068, 8.004, 24.434], [5.072, 11.316, 20.924], [10.323, 4.044, 24.07], [9.395, 8.962, 14.73], [5.072, 6.629, 22.967], [8.574, 5.195, 24.498], [8.574, 8.002, 24.437], [5.073, 2.754, 24.444], [10.271, 7.947, 20.317], [3.322, 5.513, 22.678], [8.715, 1.46, 20.82], [3.9, 6.509, 13.042], [10.323, 5.508, 22.674], [6.822, 4.044, 24.07], [10.323, 9.293, 24.068], [10.582, 9.5, 18.664], [1.572, 8.002, 24.441], [5.074, 1.382, 22.971], [3.316, 8.04, 22.483], [4.141, 5.644, 20.319], [1.573, 2.753, 24.443], [10.407, 6.948, 18.649], [8.182, 5.611, 15.527], [1.985, 9.193, 18.036], [3.324, 2.791, 22.489], [6.881, 10.808, 19.044], [8.948, 10.781, 18.939], [3.322, 4.046, 24.072], [3.759, 2.763, 19.545], [3.088, 10.846, 18.049], [2.955, 4.104, 20.661], [6.823, 5.512, 22.679], [6.823, 8.037, 22.485], [9.734, 8.631, 16.545], [8.566, 9.294, 20.348], [1.604, 1.61, 20.867], [8.53, 10.138, 17.083], [8.573, 1.379, 22.97], [1.572, 6.631, 22.967], [3.216, 7.668, 18.277], [6.638, 6.933, 14.97], [8.572, 2.752, 24.439], [1.574, 1.381, 22.97], [1.259, 4.136, 19.763], [8.574, 6.628, 22.968], [10.325, 8.037, 22.485], [6.822, 9.294, 24.067], [3.323, 10.765, 22.68], [3.778, 0.575, 15.346], [2.237, 7.904, 14.223], [0.191, 5.128, 12.636], [6.476, 3.145, 19.577], [9.752, 5.598, 14.469], [8.215, 1.143, 14.853], [2.014, 5.524, 14.462], [6.594, 6.288, 12.238], [2.633, 4.235, 12.31], [0.84, 3.558, 16.787], [8.891, 4.159, 19.932], [1.721, 2.213, 13.553], [4.281, 8.558, 14.701], [5.888, 7.931, 17.381], [9.198, 8.804, 12.203], [5.719, 2.039, 15.082], [0.555, 1.161, 15.523]]}, "run_times": ["melt and quench of 2 cells with the learned potential PET-MAD, 64 runs (161 atoms): 4,298 to 8,013 s each on 4 vCPUs (AMD EPYC).", "r²SCAN relaxation, 128 runs (161 atoms): 317 to 2,439 s each on 16 vCPUs (AMD EPYC, Intel Xeon).", "HSE06 single point, 4 runs (161 atoms): 705 to 939 s each on 16 vCPUs (AMD EPYC, Intel Xeon)."]}